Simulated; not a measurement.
{"formula": "Ba5LaPd4", "space_group": "C2/m", "property": "Bader charges", "method": {"name": "r²SCAN, with Bader's analysis of the density", "program": "our DFT code", "known_error": "In our tests on over 100 crystals, our DFT code's and VASP's mean charges of an element differed by 0.01 e in the median, and by about 0.3 e at most, in perchlorates, where our DFT code's match a calculation with all the electrons."}, "notes": ["Sites are numbered by element in the order of the structure's list, and are given only where an element's atoms differ by 0.05 e or more.", "A Bader charge is not an oxidation state: in a salt it's usually smaller, and in an alloy it also counts how the atoms share the space.", "Our own script averages the atoms' charges, and gives any maximum of the density on a bond between two like atoms of a non-metal or metalloid to those atoms.", "Electrons between the atoms, as in an electride, count as an atom's unless the density has a maximum there."], "structure": {"cell": {"a": 19.682, "b": 4.536, "c": 8.937, "beta": 103.79}, "sites": [["Ba", "2a", 0, 0, 0], ["Ba", "4i", 0.3334, 0, 0.6543], ["Ba", "4i", 0.3399, 0, 0.1811], ["La", "2c", 0, 0, 0.5], ["Pd", "4i", 0.1592, 0, 0.583], ["Pd", "4i", 0.498, 0, 0.7281]], "relaxed_in": "r²SCAN", "starting_structure": "a calculated one from the Alexandria database"}, "values": {"mean_charges_e": {"Ba": 0.88, "La": 1.47, "Pd": -1.47}, "charges_of_unlike_sites_e": {"Ba1": 0.7, "Ba2": 0.98, "Ba3": 0.87}, "mean_basin_volumes_Å3": {"Ba": 41.6, "La": 24.7, "Pd": 38.7}}, "ground_state": {"method": "r²SCAN", "program": "our DFT code", "energy_above_hull_meV_per_atom": 45, "magnetic_order": "none"}, "run_times": {"this_property": ["Our DFT code, r²SCAN single point with Bader charges (10 atoms, 270 k-points): 19 s on 16 vCPUs (AMD EPYC)."]}}